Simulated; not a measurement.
{"formula": "Fe3O4", "space_group": "Fd-3m", "property": "the electronic and static permittivities, Born charges and optical vibrations at Γ", "method": {"name": "the dielectric response, starting from the crystal as relaxed in r²SCANh", "program": "our DFT code", "run_in": "r²SCAN+U, with HSE06's ε∞", "as_run": ["A magnet's response isn't set up here in r²SCANh, and r²SCAN gave no gap of 0.3 eV or more, so the crystal was relaxed again in r²SCAN+U, with a U of 2.5 eV on Fe. Its cell is then 2.2% larger, and its gap on the k-mesh is 0.47 eV."], "in_general": "Perturbation theory gives the electronic permittivity and, except in most magnets, the Born charges. Where it can't take the ground state's functional, another stands in. Harmonic vibrations give the ions' part. Against measurements, r²SCAN's electronic permittivity was typically 5% off (HSE06's 2%), at worst 31% high or 66% low, and the top frequency 3%. Across 120 crystals, r²SCAN's static permittivity was typically 4% off below 20, and 21% above. Our DFT code gives the electrons' response and force constants. A repeat uses VASP. Our own scripts take slopes where runs give only forces or Berry phases, impose symmetry and sum rules, find the modes, and apply Gonze and Lee's formulas.", "caveats": ["Our DFT code calculated the vibrations at Γ and the Born charges in r²SCAN+U, from the forces and the Berry phases with atoms moved, for the relaxed crystal, in its magnetic order and averaged over that order's domains. Perturbation theory here doesn't take that functional with spin, so the electronic permittivity is HSE06's, on the same structure. In our tests HSE06's electronic permittivity was 5% below the measured one in MnO, and 7 to 25% below PBEsol+U's in four oxides."]}, "notes": ["Our DFT code calculated the vibrations at Γ and the Born charges in r²SCAN+U, from the forces and the Berry phases with atoms moved, for the relaxed crystal, in its magnetic order and averaged over that order's domains. Perturbation theory here doesn't take that functional with spin, so the electronic permittivity is HSE06's, on the same structure. In our tests HSE06's electronic permittivity was 5% below the measured one in MnO, and 7 to 25% below PBEsol+U's in four oxides."], "structure": {"origin_choice": 2, "cell": {"a": 8.381}, "sites": [["Fe", "8a", 0.125, 0.125, 0.125], ["Fe", "16d", 0.5, 0.5, 0.5], ["O", "32e", 0.2546, 0.2546, 0.2546]], "relaxed_in": "r²SCANh", "starting_structure": "a measured one from the Crystallography Open Database"}, "values": {"electronic_permittivity": "6.03 (in HSE06, on the structure from r²SCAN+U)", "static_permittivity": 14.0, "refractive_index": "2.455 (in HSE06, on the structure from r²SCAN+U)", "birefringence": "0 (in HSE06, on the structure from r²SCAN+U)", "lowest_optical_vibration_at_Γ_in_cm⁻¹": "144 (in r²SCAN+U)", "highest_vibration_at_Γ_without_the_longitudinal_shift_in_cm⁻¹": "679 (in r²SCAN+U)", "highest_vibration_at_Γ_with_the_longitudinal_shift_in_cm⁻¹": 679}, "notes_on_the_results": {"notes": ["A magnet's response isn't set up here in r²SCANh, and r²SCAN gave no gap of 0.3 eV or more, so the crystal was relaxed again in r²SCAN+U, with a U of 2.5 eV on Fe. Its cell is then 2.2% larger, and its gap on the k-mesh is 0.47 eV.", "Electronic permittivity ε∞, with the ions held: 6.03. Well below the gap and above the vibrations, the mean gives a refractive index of 2.455.", "Born charges in e, as means over directions: Fe1 +3.24, Fe2 +2.98, O −2.30 (principal values −3.16, −1.87 and −1.87).", "Static permittivity, with the ions free and the cell held: 14.0. Of the 8.02 that the ions add to the mean, 5.92 comes from the vibration at 333 cm⁻¹ (kinetic energy 72% O and 28% Fe) and 1.91 from that at 550 cm⁻¹ (85% O and 15% Fe). The polar vibrations' mean frequency, weighted by what each adds and taken over inverse squares, is 362 cm⁻¹.", "Optical vibrations at Γ, without the longitudinal shift, in cm⁻¹: 144 (×3), 177* (×3), 210 (×3), 219 (×2), 219 (×2), 227 (×3), 333* (×3), 341, 350* (×3), 366 (×3), 438 (×3), 463 (×2), 525 (×3), 550* (×3), 663, 679. Those marked * are infrared-active. The lowest one's kinetic energy is 91% Fe, and the highest one's 100% O. With the field that a long polar wave brings, the polar vibrations reach 668 cm⁻¹ at most, so the highest frequency is still the 679 of one that isn't polar.", "For comparison, the crystal was relaxed again and calculated wholly in PBEsol, with a U of 3.5 eV on Fe. Its volume there is 1.1% smaller. That gives a mean electronic permittivity of 8.19 and a static one of 16.9, with the lowest vibration at 136 cm⁻¹."]}, "run_times": {"this_calculation": ["Our DFT code, r²SCAN single point (14 atoms, 72 k-points, spin-polarised): 29 s on 4 vCPUs (Intel Xeon).", "Our DFT code, r²SCAN relaxation, 2 runs (14 atoms, spin-polarised): 98 s (576 k-points, 3 steps) and 4.3 min (245 k-points, 12 steps) on 16 vCPUs (Intel Xeon).", "Our DFT code, r²SCAN+U single point, 8 runs (14 atoms, spin-polarised): from 14 s to 7.1 min (both of those: 72 k-points) on 4 vCPUs, summing to 12 min.", "Our DFT code, r²SCAN+U single point (14 atoms, 384 k-points, spin-polarised): 25 s on 16 vCPUs (AMD EPYC).", "Our DFT code, r²SCAN+U search for the lowest filling of the orbitals, 2 runs (14 atoms, 16 k-points, spin-polarised, light settings): 18 s to 2.6 min each on 4 vCPUs (Intel Xeon).", "Our DFT code, r²SCAN+U relaxation, 2 runs (14 atoms, spin-polarised): 25 s (245 k-points, 2 steps) and 60 s (5×5×5 k-mesh, 11 steps) on 16 vCPUs (AMD EPYC).", "Our DFT code, r²SCAN+U single point with band energies, 2 runs (14 atoms, 245 k-points, spin-polarised): 12 s (bands at 16 k-points) and 17 s (bands at 155 k-points) on 16 vCPUs (AMD EPYC).", "Our DFT code, r²SCAN+U finite-difference Γ-point phonons with their ground state (14 atoms, 245 k-points, spin-polarised): 10 min on 16 vCPUs (AMD EPYC).", "Our DFT code, r²SCAN+U single point with Berry-phase polarisation, 16 runs (14 atoms, 7×7×7 k-mesh, spin-polarised): 53 s to 7.4 min each on 16 vCPUs, summing to 49 min.", "Our DFT code, HSE06 single point (14 atoms, 72 k-points, spin-polarised): 1.8 h on 16 vCPUs (AMD EPYC).", "Our DFT code, HSE06 DFPT permittivity and Born charges with their ground state (14 atoms, 72 k-points, 288-point k-mesh for the field's response in a reduced basis, 2×2×2 k-mesh for the exact exchange in that response, spin-polarised): 4.4 h on 32 vCPUs (Intel Xeon).", "Our DFT code, PBEsol+U single point, 5 runs (14 atoms, spin-polarised): from 8 s (48 k-points, light settings) to 94 s (384 k-points) on 4 vCPUs (Intel Xeon), summing to 2.7 min.", "Our DFT code, PBEsol+U search for the lowest filling of the orbitals, 2 runs (14 atoms, 16 k-points, spin-polarised, light settings): 4 to 48 s each on 4 vCPUs.", "Our DFT code, PBEsol+U relaxation, 2 runs (14 atoms, spin-polarised): 35 s (5×5×5 k-mesh, 10 steps) and 38 s (300 k-points, 2 steps) on 16 vCPUs.", "Our DFT code, PBEsol+U single point with band energies (14 atoms, 300 k-points, bands at 154 k-points, spin-polarised): 14 s on 16 vCPUs (AMD EPYC).", "Our DFT code, PBEsol+U single point with band energies (14 atoms, 300 k-points, bands at 16 k-points, spin-polarised): 55 s on 4 vCPUs (Intel Xeon).", "Our DFT code, PBEsol+U DFPT Γ-point phonons, permittivity and Born charges with their ground state (14 atoms, 300 k-points, 1,200-point k-mesh for the field's response in a reduced basis, spin-polarised): 17 min on 16 vCPUs (AMD EPYC).", "Together these used 193 vCPU-hours."]}}